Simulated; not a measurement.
{"formula": "CaLa3Mn4O12", "space_group": "Pm", "property": "relaxed structure and formation energy", "method": {"name": "r²SCAN+U (U = 1.7 eV on Mn)", "program": "dft", "known_error": "On oxides and halides with a U in our tests, it missed measured formation enthalpies by 0.03 eV per atom and volumes by 1% on average. Its competing phases and elements may have used any of our builds. Put on one zero, their energies agreed within 0.13 meV per atom in nine of ten, but about one magnetic run in fifty ended in another state."}, "notes": ["A learned potential took the relaxation's first steps, and DFT finished it. No distortion of lower symmetry was looked for, except any that an order of spins or orbitals brings, so the crystal may be unstable against one.", "The hull is built from a list of measured and predicted phases of these elements, in the same method. Most of those were relaxed by a learned potential and then loosely by DFT, which in a few left the potential's cell as it was.", "The energies of the metals with a U, and of O₂, F₂ and Cl₂, each have a shift that is fitted to measured formation enthalpies.", "The states at the Fermi level are averaged over about 0.1 eV.", "A label such as La1 counts that element's sites, in the structure's order.", "The formation energy is relative to fcc Ca, double hcp La, Mn's fitted energy and O₂'s fitted energy.", "The relaxed crystal is itself among the listed phases, one from the Materials Project.", "r²SCAN+U can choose the wrong magnetic order, or give one to a crystal that really has none."], "caution": "Some of these results are doubtful; see the notes after them.", "values": {"formation_energy_eV_per_atom": -2.913, "energy_above_hull_meV_per_atom": 0, "band_gap_eV": 0.0, "states_at_fermi_level_per_eV_per_atom": 0.09, "unenhanced_sommerfeld_coefficient_mJ_per_K2_per_mol_of_atoms": 0.21, "density_g_per_cm3": 6.17, "volume_Å3_per_atom": 11.68, "magnetic_order": "ferromagnetic", "kind_of_order_is_decided_in_this_method": false, "net_moment_μB_per_formula_unit": 15.0, "dimensions_of_bonding": 3, "is_polar": true, "nearest_neighbours_Å": {"Mn–O": 1.95, "Ca–O": 2.39, "La–O": 2.43}, "neighbours": {"Ca": "12 O at 2.39 to 3.19 Å [distorted CaO₁₂ cuboctahedron]", "La1, La2 and La3": "9 O at 2.43 to 2.96 Å [more O from 3.07 Å]", "Mn1 and Mn2": "6 O at 1.95 to 2.00 Å [MnO₆ octahedron]", "O1, O5 and O6": "2 Mn at 1.95 to 1.98 Å (156 to 163° apart), 1 Ca at 2.39 to 2.64 Å and 2 La at 2.48 to 2.93 Å", "O2": "2 Mn at 1.95 Å (158° apart), 1 La at 2.43 Å and 2 Ca at 2.48 and 3.06 Å", "O3": "2 Mn at 2.00 Å (160° apart) and 3 La (1 at 2.44, 1 at 2.57 and 1 at 2.96 Å)", "O4 and O7": "2 Mn at 1.97 to 2.00 Å (159 to 160° apart) and 3 La at 2.43 to 2.89 Å", "O8": "2 Mn at 1.97 and 1.98 Å (158° apart), 2 La at 2.45 and 2.60 Å and 1 Ca at 2.80 Å"}, "shortest_distances_of_other_pairs_Å": {"Ca–Mn": 3.21, "La–Mn": 3.24, "Ca–La": 3.8, "Mn–Mn": 3.82, "La–La": 3.84}, "lowest_mixture_of_other_formulas": [{"formula": "CaLa2Mn3O9", "space_group": "Pnma", "share_of_atoms": 0.6, "formation_energy_eV_per_atom": -2.878, "structure_is_by_analogy": true}, {"formula": "CaLa7Mn8O24", "space_group": "Pm", "share_of_atoms": 0.4, "formation_energy_eV_per_atom": -2.963, "structure_is_by_analogy": true}], "energy_above_that_mixture_meV_per_atom": 0}, "measured": ["Measured on La0.75Ca0.25MnO3 (alloy, orthorhombic, Pnma): saturation moment per atom 0.626 μB."], "structure": {"cell": {"a": 5.491, "b": 7.761, "c": 5.483, "beta": 89.89}, "sites": [["Ca", "1a", -0.0019, 0, -0.0123], ["La", "1a", 0.4842, 0, 0.4804], ["La", "1b", 0.4931, 0.5, 0.4339], ["La", "1b", 0.9851, 0.5, 0.9352], ["Mn", "2c", 0.4895, 0.2459, 0.9568], ["Mn", "2c", 0.9891, 0.2464, 0.457], ["O", "1a", 0.564, 0, 0.9517], ["O", "1a", 0.9252, 0, 0.434], ["O", "1b", 0.0503, 0.5, 0.4701], ["O", "1b", 0.4261, 0.5, 0.9573], ["O", "2c", 0.2122, 0.211, 0.7352], ["O", "2c", 0.2677, 0.2208, 0.2354], ["O", "2c", 0.7114, 0.2829, 0.6787], ["O", "2c", 0.7615, 0.2891, 0.183]], "relaxed_in": "r²SCAN+U (U = 1.7 eV on Mn)", "before_relaxation": {"source": "a calculated one from the Alexandria database", "space_group": "Pm", "cell": {"a": 5.503, "b": 7.822, "c": 5.593, "beta": 90.68}, "sites": [["Ca", "1a", 0, 0, 0], ["La", "1a", 0.4815, 0, 0.4953], ["La", "1b", 0.4965, 0.5, 0.4202], ["La", "1b", 0.9827, 0.5, 0.9221], ["Mn", "2c", 0.4895, 0.2457, 0.9575], ["Mn", "2c", 0.9897, 0.2465, 0.457], ["O", "1a", 0.5731, 0, 0.9432], ["O", "1a", 0.9132, 0, 0.4282], ["O", "1b", 0.0626, 0.5, 0.477], ["O", "1b", 0.418, 0.5, 0.9629], ["O", "2c", 0.2043, 0.2053, 0.7465], ["O", "2c", 0.271, 0.2163, 0.2509], ["O", "2c", 0.7105, 0.2878, 0.6659], ["O", "2c", 0.7691, 0.2946, 0.1735]]}}, "notes_on_the_results": {"notes": ["Through its 12 O, Ca shares faces with 5 La and 8 Mn, an edge with 1 La, and corners with 4 Ca and 6 La. Through its 9 O, La1 shares faces with 3 Ca and 2 Mn, edges with 1 Ca, 2 La and 6 Mn, and corners with 6 La. Through its 9 O, La2 shares faces with 2 Mn, edges with 6 La and 6 Mn, and corners with 6 Ca and 2 La. Through its 9 O, La3 shares faces with 2 Ca and 2 Mn, edges with 4 La and 6 Mn, and corners with 6 La. Through its 6 O, Mn1 shares faces with 2 Ca and 2 La, edges with 4 La, and corners with 6 Mn (Mn–O–Mn 156 to 163°). Through its 6 O, Mn2 shares faces with 2 Ca and 1 La, edges with 5 La, and corners with 6 Mn (Mn–O–Mn 158 to 163°).", "Another structure of this formula, one from the Materials Project in space group R-3c, lies 2 meV per atom above the crystal, which counts as a tie, and has nearly the same volume.", "Occupations of the d shells' natural orbitals, out of 1 for each spin, with U = 1.7 eV on Mn: Mn1, majority 1.00 × 2, 0.99, 0.70, 0.69 and minority 0.21 × 2, 0.09, 0.08 × 2; Mn2, majority 1.00, 0.99 × 2, 0.71, 0.70 and minority 0.21, 0.20, 0.09, 0.08 × 2.", "The electrons with a U may settle in several states, and this is the lowest that a search found in this cell.", "Its Fermi level lies about 1.4 eV above a gap of about 0.3 eV, with 3 electrons between them for every 20 atoms.", "The crystal comes out as a metal with its U, which suits insulators: a U favours moments, and an order of charges or orbitals that would open a gap can be missed."]}, "run_times": {"relaxation_and_ground_state": ["The learned potential PET-OMat, first guess at the structure, which DFT may not use (20 atoms): 11 s on 4 vCPUs (AMD EPYC).", "r²SCAN+U single point, 12 runs (20 atoms, spin-polarised): from 17 s (24 k-points, light settings) to 39 s (36 k-points) on 4 vCPUs (AMD EPYC), summing to 5.8 min.", "r²SCAN+U single point, 38 runs (spin-polarised): from 17 s (20 atoms, 108 k-points, light settings) to 82 s (20 atoms, 392 k-points) on 16 vCPUs, summing to 20 min.", "r²SCAN+U search for the lowest filling of the orbitals, 2 runs (20 atoms, 12 k-points, spin-polarised, light settings): 25 s to 3.3 min each on 4 vCPUs (AMD EPYC).", "r²SCAN+U relaxation, 5 runs (20 atoms, spin-polarised): from 71 s (168 k-points, 6 steps) to 3.1 min (392 k-points, 8 steps) on 16 vCPUs (AMD EPYC), summing to 11 min.", "r²SCAN+U single point with band energies, 2 runs (20 atoms, 392 k-points, spin-polarised): 62 s (bands at 25 k-points) and 2.3 min (bands at 280 k-points) on 16 vCPUs (AMD EPYC).", "Together these used 10 vCPU-hours."]}}